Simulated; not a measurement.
{"formula": "TeO2", "space_group": "P4_12_12", "property": "vacancy", "of": {"defect": "Te vacancy", "charge": 0}, "method": {"name": "r²SCAN supercell, relaxed in a fixed cell", "program": "dft", "known_error": "In 25 pure metals the vacancy's energy was 0.3 eV from the measured one on average and up to 1.1 eV off, and five vacancies other than O's in compounds with a gap were 0.2 to 1.1 eV too low; no alloy or metallic compound was checked, and of magnetic compounds only two oxides, whose O vacancies were 0.3 and 0.9 eV too high."}, "notes": ["Those differ slightly, which adds to the error of any difference between the runs, and can by itself fail a check.", "It is in a supercell of 72 atoms that repeats every 10.3 Å.", "In the compound the chemical potential of Te is at most its element's, and wherever it is lower, the vacancy costs less by as much.", "Only the neutral defect was calculated, though in a crystal with a gap a charged one may cost less.", "The values leave out spin–orbit coupling.", "The remaining notes are on the crystal's structure and ground state.", "The gap in r²SCAN is typically 20 to 30% too narrow, by our tests."], "structure": {"cell": {"a": 4.845, "c": 7.704}, "sites": [["Te", "4a", 0.0299, 0.0299, 0], ["O", "8b", 0.1388, 0.262, 0.184]], "relaxed_in": "r²SCAN", "starting_structure": "a measured one from the Crystallography Open Database"}, "values": {"formation_energy_with_its_atom_put_in_its_element_eV": 5.36, "the_same_with_no_atom_moved_eV": 9.5, "element_as": "trigonal Te (space group P3_121)", "change_of_net_moment_muB": 2.0}, "ground_state": {"method": "r²SCAN", "program": "dft", "energy_above_hull_meV_per_atom": 0, "magnetic_order": "none"}, "notes_on_the_results": {"notes": ["Relaxing moves the nearest atoms: 4 O by between 0.87 Å inwards and 0.33 Å outwards. The distances that shorten by 0.4 Å or more, to under 3.6 Å, are 1 O–O from 2.96 to 1.20 Å and 2 O–Te from 2.93 to 2.45 Å.", "The crystal's gap in r²SCAN is 3.43 eV, and the vacancy leaves 1.0 empty states in it, about 1.8 eV above the valence band, and 1.0 empty states in it, about 2.2 eV above the valence band. Further empty levels lie down to about 0.2 eV under the conduction band.", "A learned potential (PET-OMat) gave DFT its first guess. It also pushed the atoms around this vacancy to look for other minima, and the lowest that it reached in that way led DFT to a higher form. Five further starting structures for DFT had a new bond or two between the vacancy's anions. Those gave no clearly lower form. Each guess in which two O had paired was also relaxed with spin on them from its first step. That gave the lowest form. Such a search can miss a still lower form. Also relaxed: the same site from its first guess, 0.68 eV higher (its largest move is O's 1.23 Å and its shortest new contact is O–Te at 1.85 Å); the same site from a pushed guess, 0.73 eV higher (its largest move is O's 2.20 Å, its shortest new contact is O–O at 1.37 Å and its highest filled level lies about 0.5 eV above the valence band); the same site from a starting structure with bonded anions, 0.94 eV higher (its largest move is O's 1.37 Å and its shortest new contact is O–O at 1.44 Å); the same site from a starting structure with bonded anions, 1.32 eV higher; the same site from a starting structure with bonded anions, 3.64 eV higher. Part of that comparison is only on the relaxation's coarser k-points."]}, "run_times": {"this_property": ["The learned potential PET-OMat, relaxations of a supercell with a vacancy (71 atoms, 1 defect position): 1.8 min on 16 vCPUs (Intel Xeon).", "r²SCAN relaxation in a fixed cell, 11 runs (9 k-points): from 80 s (71 atoms, 12 steps) to 3.8 min (71 atoms, spin-polarised, 10 steps) on 16 vCPUs, summing to 26 min.", "r²SCAN single point, 18 runs (71 atoms): from 25 s (9 k-points) to 74 s (9 k-points, spin-polarised) on 16 vCPUs (AMD EPYC), summing to 14 min.", "r²SCAN single point, 6 runs: from 11 s (12 atoms, 108 k-points) to 11 min (71 atoms, 9 k-points, spin-polarised) on 4 vCPUs, summing to 31 min.", "r²SCAN single point, 2 runs (71 atoms, 9 k-points, spin-polarised): 11 to 13 min each on 16 vCPUs (Intel Xeon).", "Together these used 20 vCPU-hours.", "Its runs, timed or not, include those on the perfect crystal, but not any shared ones behind its element's energy."]}}